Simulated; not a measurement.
{"formula": "Pd2GaAs", "space_group": "P2_1/c", "property": "Bader charges", "method": {"name": "r²SCAN, with Bader's analysis of the density", "program": "our DFT code", "known_error": "In our tests on over 100 crystals, our DFT code's and VASP's mean charges of an element differed by 0.01 e in the median, and by about 0.3 e at most, in perchlorates, where our DFT code's match a calculation with all the electrons."}, "notes": ["Sites are numbered by element in the order of the structure's list, and are given only where an element's atoms differ by 0.05 e or more.", "A Bader charge is not an oxidation state: in a salt it's usually smaller, and in an alloy it also counts how the atoms share the space.", "Our own script averages the atoms' charges, and gives any maximum of the density on a bond between two like atoms of a non-metal or metalloid to those atoms.", "Electrons between the atoms, as in an electride, count as an atom's unless the density has a maximum there."], "structure": {"cell": {"a": 7.223, "b": 6.247, "c": 5.773, "beta": 90.01}, "sites": [["Pd", "4e", 0.1201, 0.1946, 0.0032], ["Pd", "4e", 0.3749, 0.6888, 0.4942], ["Ga", "4e", 0.377, 0.0866, 0.3107], ["As", "4e", 0.1364, 0.5736, 0.1855]], "relaxed_in": "r²SCAN", "starting_structure": "a calculated one from the Alexandria database"}, "values": {"mean_charges_e": {"Pd": -0.31, "Ga": 0.59, "As": 0.02}, "charges_of_unlike_sites_e": {"Pd1": -0.22, "Pd2": -0.39}, "mean_basin_volumes_Å3": {"Pd": 17.1, "Ga": 13.7, "As": 17.2}}, "ground_state": {"method": "r²SCAN", "program": "our DFT code", "energy_above_hull_meV_per_atom": 42, "magnetic_order": "none"}, "run_times": {"this_property": ["Our DFT code, r²SCAN single point with Bader charges (16 atoms, 360 k-points): 37 s on 16 vCPUs (Intel Xeon)."]}}